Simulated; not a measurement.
{"formula": "MoCr2Pd9", "space_group": "P4/mmm", "property": "relaxed structure and formation energy", "method": {"name": "r²SCAN", "program": "dft", "known_error": "On magnetic metals in our tests, it missed measured formation enthalpies by 0.08 eV per atom and volumes by 2% on average. Its competing phases and elements may have used any of our builds. Put on one zero, their energies agreed within 0.13 meV per atom in nine of ten, but about one magnetic run in fifty ended in another state."}, "notes": ["A learned potential took the relaxation's first steps, and DFT finished it. No distortion of lower symmetry was looked for, except any that an order of spins or orbitals brings, so the crystal may be unstable against one.", "The hull is built from a list of measured and predicted phases of these elements, in the same method. Most of those were relaxed by a learned potential and then loosely by DFT, which in a few left the potential's cell as it was.", "In our tests the cohesive energies of 22 transition metals missed by 0.4 eV per atom on average, and a compound carries its elements' errors in proportion.", "The states at the Fermi level are averaged over about 0.1 eV.", "A label such as Pd1 counts that element's sites, in the structure's order.", "The formation energy is relative to bcc Mo, antiferromagnetic bcc Cr and fcc Pd (ferromagnetic in r²SCAN, unlike the real metal; the moments lower that metal by about 10 meV per Pd atom).", "Our list of phases has no other structure of this formula, so none was compared.", "r²SCAN puts the magnetic metals Cr, Fe and Co too low in energy beside many of their compounds, so one that has been made can seem unstable, most of all where that element is among its competing phases. In our tests, the formation energies of CoSb, Co₂P, Zr₂Co, HfCo₂, FeGe, FeSi and Cr₃Si lay about 0.1 to 0.2 eV per atom above measured ones, but those of Pt's alloys with Cr or Fe (CrPt₃, FePt, FePt₃ and Fe₃Pt) lay about as far below.", "r²SCAN can give a metal moments that are too large, or that the real one lacks, and can choose the wrong order."], "values": {"formation_energy_eV_per_atom": -0.113, "energy_above_hull_meV_per_atom": 22, "cohesive_energy_eV_per_atom": 4.24, "band_gap_eV": 0.0, "states_at_fermi_level_per_eV_per_atom": 0.99, "unenhanced_sommerfeld_coefficient_mJ_per_K2_per_mol_of_atoms": 2.34, "density_g_per_cm3": 10.78, "volume_Å3_per_atom": 14.86, "magnetic_order": "antiferromagnetic", "kind_of_order_is_decided_in_this_method": true, "net_moment_μB_per_formula_unit": 0.0, "dimensions_of_bonding": 3, "is_polar": false, "nearest_neighbours_Å": {"Cr–Pd": 2.72, "Mo–Pd": 2.73, "Pd–Pd": 2.73}, "neighbours": {"Mo": "12 Pd (8 at 2.73 and 4 at 2.75 Å) [cuboctahedron]", "Cr": "12 Pd (4 at 2.72, 4 at 2.76 and 4 at 2.84 Å) [cuboctahedron]", "Pd1": "8 Pd at 2.73 Å and 4 Mo at 2.75 Å [cuboctahedron]", "Pd2": "4 Cr at 2.72 Å and 8 Pd (4 at 2.75 and 4 at 2.78 Å) [cuboctahedron]", "Pd3": "4 Cr at 2.76 Å and 8 Pd at 2.78 Å [cuboctahedron]", "Pd4": "2 Mo at 2.73 Å, 8 Pd (2 at 2.73, 4 at 2.75 and 2 at 2.78 Å) and 2 Cr at 2.84 Å [cuboctahedron]"}, "shortest_distances_of_other_pairs_Å": {"Cr–Cr": 3.8, "Mo–Mo": 3.89, "Mo–Cr": 3.98}, "lowest_mixture_of_other_formulas": [{"formula": "CrPd3", "space_group": "Pm-3m", "share_of_atoms": 0.667, "formation_energy_eV_per_atom": -0.161, "structure_is_from": "the Materials Project"}, {"formula": "MoPd2", "space_group": "Immm", "share_of_atoms": 0.208, "formation_energy_eV_per_atom": -0.079, "structure_is_from": "the Materials Project"}, {"formula": "MoPd8", "space_group": "I4/mmm", "share_of_atoms": 0.125, "formation_energy_eV_per_atom": -0.092, "structure_is_from": "Alexandria"}], "energy_above_that_mixture_meV_per_atom": 22}, "structure": {"cell": {"a": 3.895, "c": 11.756}, "sites": [["Mo", "1a", 0, 0, 0], ["Cr", "2g", 0, 0, 0.3382], ["Pd", "1c", 0.5, 0.5, 0], ["Pd", "2e", 0, 0.5, 0.5], ["Pd", "2h", 0.5, 0.5, 0.3314], ["Pd", "4i", 0, 0.5, 0.1628]], "relaxed_in": "r²SCAN", "before_relaxation": {"source": "a calculated one from the Alexandria database", "space_group": "P4/mmm", "cell": {"a": 3.92, "c": 11.791}, "sites": [["Mo", "1a", 0, 0, 0], ["Cr", "2g", 0, 0, 0.3402], ["Pd", "1c", 0.5, 0.5, 0], ["Pd", "2e", 0, 0.5, 0.5], ["Pd", "2h", 0.5, 0.5, 0.3316], ["Pd", "4i", 0, 0.5, 0.1634]]}}, "run_times": {"relaxation_and_ground_state": ["The learned potential PET-OMat, first guess at the structure, which DFT may not use (12 atoms): 7 s on 4 vCPUs (Intel Xeon).", "r²SCAN single point (12 atoms, 50 k-points, spin-polarised): 4.3 min on 4 vCPUs (AMD EPYC).", "r²SCAN single point (12 atoms, 256 k-points, spin-polarised, light settings): 2.1 min on 16 vCPUs (AMD EPYC).", "r²SCAN relaxation, 2 runs (spin-polarised, 5 steps): 20 s (12 atoms, 200 k-points) and 27 s (24 atoms, 100 k-points) on 16 vCPUs (AMD EPYC).", "r²SCAN single point, 2 runs (12 atoms, 256 k-points, spin-polarised, light settings): 21 to 26 s each on 4 vCPUs (AMD EPYC).", "r²SCAN single point, 12 runs (spin-polarised): from 12 s to 40 s (both of those: 24 atoms, 128 k-points, light settings) on 16 vCPUs, summing to 4.3 min.", "r²SCAN single point with band energies (24 atoms, 243 k-points, bands at 65 k-points, spin-polarised): 84 s on 16 vCPUs (AMD EPYC).", "Together these used 2.6 vCPU-hours."]}}